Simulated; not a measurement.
{"formula": "Y6IrGe2", "space_group": "P-62m", "property": "Bader charges", "method": {"name": "r²SCAN, with Bader's analysis of the density", "program": "our DFT code", "known_error": "In our tests on over 100 crystals, our DFT code's and VASP's mean charges of an element differed by 0.01 e in the median, and by about 0.3 e at most, in perchlorates, where our DFT code's match a calculation with all the electrons."}, "notes": ["Sites are numbered by element in the order of the structure's list, and are given only where an element's atoms differ by 0.05 e or more.", "A Bader charge is not an oxidation state: in a salt it's usually smaller, and in an alloy it also counts how the atoms share the space.", "Our own script averages the atoms' charges, and gives any maximum of the density on a bond between two like atoms of a non-metal or metalloid to those atoms.", "Electrons between the atoms, as in an electride, count as an atom's unless the density has a maximum there.", "The values leave out spin–orbit coupling.", "The remaining notes are on the crystal's structure and ground state.", "r²SCAN can give a metal moments that are too large, or that the real one lacks, and can choose the wrong order."], "structure": {"cell": {"a": 7.855, "c": 4.281}, "sites": [["Y", "3f", 0.4039, 0, 0], ["Y", "3g", 0.7476, 0, 0.5], ["Ir", "1a", 0, 0, 0], ["Ge", "2d", "1/3", "2/3", 0.5]], "relaxed_in": "r²SCAN", "starting_structure": "a calculated one from the Open Quantum Materials Database"}, "values": {"mean_charges_e": {"Y": 1.4, "Ir": -3.57, "Ge": -2.4}, "charges_of_unlike_sites_e": {"Y1": 1.42, "Y2": 1.37}, "mean_basin_volumes_Å3": {"Y": 18.6, "Ir": 41.9, "Ge": 37.5}}, "ground_state": {"method": "r²SCAN", "program": "our DFT code", "energy_above_hull_meV_per_atom": 62, "magnetic_order": "ferromagnetic"}, "run_times": {"this_property": ["Our DFT code, r²SCAN single point with Bader charges (9 atoms, 588 k-points, spin-polarised): 43 s on 16 vCPUs (AMD EPYC)."]}}